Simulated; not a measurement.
{"formula": "AlPoAt", "space_group": "P2_1/c", "property": "orbital make-up of the electronic states", "method": {"name": "r²SCAN+rVV10, with Löwdin's projections of the states", "program": "our DFT code", "known_error": "In our tests on 61 crystals, our DFT code and VASP agreed within 0.05 eV on a centre and 1 point on a share nine times in ten, but another choice of orbitals often changes a share by 10 to 60% of itself, and typically moves a centre by 0.1 eV, or by 0.3 for an early metal's d and 0.7 for a metal's p."}, "notes": ["Our DFT code projects the states on free atoms' orbitals, made orthogonal by Löwdin's method, and our own script averages over energy, so counts and shares are approximate.", "A shell's centre is the mean energy of the middle 80% of its filled states, over all its element's atoms, and its marks are the means around their 10% and 90% points. Its count includes its share of the bonds, so a formally empty shell has one too.", "Energies are from the valence-band top, and states are counted down to −17 eV. A shell may have gaps between its marks, so its centre is a mean and needn't be a level. Weight in a distant band can pull a mark far out, and the centre too.", "The shares of the highest filled and the lowest empty state are means over any states that are degenerate with them. Those within 0.3 eV can differ, since a flatter band nearby can outweigh that state.", "These states are calculated without spin–orbit coupling, which would split At 6p and Po 6p, and could mix or swap the make-up of the band edges.", "The remaining notes are on the crystal's structure and ground state.", "Nearly all the compounds of At and Po from which the hull is built are copies of like elements' compounds, so a missing competing phase is likelier than usual.", "Spin–orbit coupling, left out unless a result names it, is strong in At. In our r²SCAN tests it raised four astatides' formation energies by 0.2 eV per At atom, lowered KAtF₄'s by as much, and narrowed the astatides' gaps by up to 0.9 eV.", "The ground state's two gaps alone don't show whether spin–orbit coupling has inverted the bands.", "Without spin–orbit coupling, the gap in r²SCAN+rVV10 of a compound of Pb, Bi or Po can be far wider than the real one, as it is in PbTe and Bi₂Te₃.", "With spin–orbit coupling a gap in r²SCAN+rVV10 is usually too narrow, unless the bands are inverted, so it needn't be nearer the real one than the gap without."], "caution": "Some of these results are doubtful; see the notes after them.", "values": {"filled_shells": {"Al 3p": {"electrons_per_atom": 1.8, "centre_eV": -4.13, "lower_mark_eV": -13.2, "upper_mark_eV": -1.0}, "Po 6p": {"electrons_per_atom": 4.2, "centre_eV": -2.14, "lower_mark_eV": -4.9, "upper_mark_eV": -0.6}, "At 6p": {"electrons_per_atom": 5.2, "centre_eV": -1.63, "lower_mark_eV": -3.7, "upper_mark_eV": -0.5}}, "shares_within_0.3_eV_of_the_valence_band_top_percent": {"At 6p": 59, "Po 6p": 35, "Al 3p": 3, "the rest": 3}, "shares_within_0.3_eV_of_the_conduction_band_bottom_percent": {"Po 6p": 24, "Al 3p": 16, "At 6p": 13, "the rest": 47}, "shares_of_the_highest_filled_state_percent": {"At 6p": 63, "Po 6p": 31, "Al 3p": 2, "the rest": 5}, "shares_of_the_lowest_empty_state_percent": {"Po 6p": 30, "At 6p": 7, "Al 3p": 1, "the rest": 63}}, "structure": {"cell": {"a": 8.426, "b": 7.515, "c": 8.195, "beta": 116.89}, "sites": [["Al", "4e", 0.0537, 0.1932, 0.4121], ["Po", "4e", 0.1643, 0.654, 0.9191], ["At", "4e", 0.3519, 0.1356, 0.1104]], "relaxed_in": "r²SCAN+rVV10", "starting_structure": "a guess, made by putting other elements into another crystal's structure, with its cell estimated from like compounds, by learned potentials and a fit to DFT's volumes"}, "ground_state": {"method": "r²SCAN+rVV10", "program": "our DFT code", "energy_above_hull_meV_per_atom": 0, "magnetic_order": "none"}, "notes_on_the_results": {"notes": ["The rest of the states lies in shells that aren't named, such as most elements' outer s, or in no orbital, as between the atoms. At the conduction-band bottom it is so large that the named shells are a poor description."]}, "run_times": {"this_property": ["Our DFT code, r²SCAN+rVV10 single point with density of states (12 atoms, 4×4×4 k-mesh, 8×8×8 k-mesh for the density of states): 61 s on 16 vCPUs (Intel Xeon)."]}}